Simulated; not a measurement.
{"formula": "Zr2Mn3Fe", "space_group": "C2", "property": "Bader charges", "method": {"name": "r²SCAN, with Bader's analysis of the density", "program": "our DFT code", "known_error": "In our tests on over 100 crystals, our DFT code's and VASP's mean charges of an element differed by 0.01 e in the median, and by about 0.3 e at most, in perchlorates, where our DFT code's match a calculation with all the electrons."}, "notes": ["A Bader charge is not an oxidation state: in a salt it's usually smaller, and in an alloy it also counts how the atoms share the space.", "Our own script averages the atoms' charges, and gives any maximum of the density on a bond between two like atoms of a non-metal or metalloid to those atoms.", "Electrons between the atoms, as in an electride, count as an atom's unless the density has a maximum there.", "The remaining notes are on the crystal's structure and ground state.", "r²SCAN puts the magnetic metals Cr, Fe and Co too low in energy beside many of their compounds, so one that has been made can seem unstable, most of all where that element is among its competing phases.", "r²SCAN can give a metal moments that are too large, or that the real one lacks, and can choose the wrong order.", "r²SCAN's large moments on Mn made several metals' volumes over 5% too large in our tests."], "caution": "The crystal's structure or ground state is in some doubt; see the notes after the results.", "structure": {"cell": {"a": 8.918, "b": 5.068, "c": 5.146, "beta": 124.9}, "sites": [["Zr", "4c", 0.1272, 0, 0.8762], ["Mn", "2a", 0, 0.4843, 0], ["Mn", "4c", 0.2473, 0.7112, 0.496], ["Fe", "2b", 0, 0.4713, 0.5]], "relaxed_in": "r²SCAN", "starting_structure": "a calculated one from the Alexandria database"}, "values": {"mean_charges_e": {"Zr": 1.21, "Mn": -0.51, "Fe": -0.88}, "mean_basin_volumes_Å3": {"Zr": 15.5, "Mn": 15.9, "Fe": 16.6}}, "ground_state": {"method": "r²SCAN", "program": "our DFT code", "energy_above_hull_meV_per_atom": 74, "magnetic_order": "antiferromagnetic"}, "notes_on_the_results": {"notes": ["The remaining notes are on the crystal's structure and ground state.", "The crystal's relaxation began in space group R-3m with 6 atoms in the primitive cell, and didn't keep that symmetry.", "Against the structure on which the magnetic orders were first compared, the lowest one's relaxation strains the crystal by up to 2.9% and shifts atoms by up to 0.11 Å."]}, "run_times": {"this_property": ["Our DFT code, r²SCAN single point with Bader charges (12 atoms, 512 k-points, spin-polarised): 82 s on 16 vCPUs (AMD EPYC)."]}}